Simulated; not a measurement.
{"formula": "Te2Se", "space_group": "P6_3mc", "property": "point defect", "of": {"defect": "P on Se's site"}, "method": {"name": "HSE06 supercell at one k-point, with the atoms held where r²SCAN+rVV10 left them after a search in PBEsol, and corrected for its size", "program": "VASP 6.6.1, with our DFT code for the band gap and the permittivities, our DFT code for the step to the valence-band top, and pydefect 0.10.1 for the correction", "known_error": "Only two deep acceptors' levels were checked, which were 0.06 and 0.13 eV deeper than measured. Any check of this hybrid's levels against measurement, here or in the notes, used r²SCAN's step from the supercell's highest filled level to the valence-band top. None was repeated with the hybrid's own step, which is used here. That step is calculated in our DFT code, and is taken to be the same in VASP."}, "notes": ["Charges from +1 to −1 were calculated, in a supercell of 48 atoms whose images lie 10.8 Å apart. There, at one mean-value k-point, away from Γ, VASP relaxed ten defect structures with PBEsol, and then, with r²SCAN+rVV10, the best at each charge that the defect held. A relaxation stops, often at its first step in the second functional, once it is predicted to gain under 4 meV more in the first or 8 meV in the second, and that gain is counted. One that runs out of steps may have up to 50 meV left. The size correction (after Kumagai and Oba) uses a static permittivity of 18 to 194 by axis.", "Only the nearest neighbours are listed, so longer bonds may be left out.", "The remaining notes are on the crystal's structure and ground state.", "Without spin–orbit coupling, a narrow gap in r²SCAN+rVV10 of a compound of Sb, Te, Hg or Tl can be too wide as well as too narrow.", "With spin–orbit coupling a gap in r²SCAN+rVV10 is usually too narrow, so it needn't be nearer the real one than the gap without."], "structure": {"cell": {"a": 4.07, "c": 12.738}, "sites": [["Te", "2a", 0, 0, 0], ["Te", "2b", "1/3", "2/3", 0.1472], ["Se", "2b", "1/3", "2/3", 0.7738]], "relaxed_in": "r²SCAN+rVV10", "starting_structure": "a calculated one from the Open Quantum Materials Database"}, "values": {"host_band_gap_eV": 0.8, "stable_charges": [1, -1], "transition_levels": [{"charges": "+1/-1", "above_valence_band_eV": null, "below_conduction_band_eV": null}]}, "ground_state": {"method": "r²SCAN+rVV10", "program": "our DFT code", "energy_above_hull_meV_per_atom": 56, "magnetic_order": "none"}, "notes_on_the_results": {"notes": ["VASP then ran HSE06 on three of the defect's structures and on the perfect cell, with the atoms held. Those are the states that were stable in r²SCAN or might become so, and the hybrid hasn't tested any other charge. The valence-band top is the perfect cell's highest level, moved by HSE06's own step from its k-point to the true top, and the gap of 0.8 eV is HSE06's by our DFT code. These values leave out spin–orbit coupling, which narrows the ground state's gap by 0.31 eV. The step from the perfect cell's highest filled level to the valence-band top is 0.16 eV, by two HSE06 runs in our DFT code on r²SCAN+rVV10's structures: the perfect supercell at its one k-point, and the crystal's own cell on a k-mesh. Having only one k-point shifts that level, usually downwards through the exact exchange, and counting the step from it cancels that error.", "As the Fermi level rises through the gap, the defect's charge goes from +1 to −1.", "At a charge of −1, it has 3 Te at 2.65 Å, where Se had 3 Te at 2.85 Å. At a charge of +1, it has 1 Se at 2.24 Å and 2 Te at 2.55 to 2.83 Å, where Se had 3 Te at 2.85 Å (of which 1 Te is now 3.71 Å away), and lies 0.9 Å off the site, and one Se atom has moved 1.0 Å towards the defect's site.", "With two or more holes, this defect may have a lower structure than the search found, since the atoms around it can then bond or move in more ways than were tried. So the values that this is likeliest to change aren't given, and the others are for the structures that were found.", "The remaining notes are on the crystal's structure and ground state.", "The crystal's relaxation began in space group Cmc2_1 with 6 atoms in the primitive cell, and ended within 0.03 Å of the higher symmetry of space group P6_3mc.", "The crystal lies 56 meV per atom above another structure of this formula, one from our own calculations in space group C2, whose strongest bonds, judged by their lengths, form chains."]}, "run_times": {"this_property": ["Our DFT code, r²SCAN single point, 2 runs (6 atoms): 11 s (48 k-points) and 18 s (243 k-points) on 4 vCPUs (AMD EPYC).", "Our DFT code, r²SCAN single point with band energies, 4 runs (6 atoms, 128 k-points): from 14 s (bands at 10 k-points) to 35 s (bands at 147 k-points) on 4 vCPUs (AMD EPYC), summing to 93 s.", "Our DFT code, HSE06 single point with band energies (6 atoms, 96 k-points, bands at 9 k-points): 2.6 min on 16 vCPUs (AMD EPYC).", "Our DFT code, r²SCAN single point with band energies (6 atoms, 96 k-points, bands at 4 k-points): 12 s on 4 vCPUs (AMD EPYC).", "Our DFT code, r²SCAN DFPT Γ-point phonons, permittivity and Born charges with their ground state (6 atoms, 243 k-points, 784-point k-mesh for the density and further k-points of its own for the field's response): 1.7 min on 16 vCPUs (AMD EPYC).", "pydefect, finite-size charge corrections, 11 runs: 2 to 3 s each on 4 vCPUs (AMD EPYC), summing to 31 s.", "Our DFT code, HSE06 single point of the perfect supercell for the step to the valence-band top (48 atoms, 1 k-point): 43 s on 16 vCPUs (Intel Xeon).", "Our DFT code, HSE06 single point with band edges for the step to the valence-band top (6 atoms, 98 k-points): 47 s on 16 vCPUs (Intel Xeon).", "Its runs, timed or not, include those on the perfect crystal, and the semilocal search for the defect's structures."]}}